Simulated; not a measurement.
{"formula": "Pd13P2", "space_group": "P-1", "property": "electric field gradients and quadrupole couplings", "method": {"name": "r²SCAN", "program": "dft", "known_error": "In our tests on 74 crystals, 83 quadrupole couplings of various elements lay typically 10% from the measured ones, and within 25% four times in five, though small ones can be far off."}, "notes": ["The gradients are for atoms at rest. Vzz is the tensor's principal value of largest size. A site's number counts its element's sites in the structure's order."], "caution": "Some of these results are doubtful; see the notes after them.", "values": {"sites": {"Pd1": {"Vzz_1e21_V_per_m2": null}, "Pd2": {"Vzz_1e21_V_per_m2": null}, "Pd3": {"Vzz_1e21_V_per_m2": null}, "Pd4": {"Vzz_1e21_V_per_m2": null}, "Pd5": {"Vzz_1e21_V_per_m2": null}, "Pd6": {"Vzz_1e21_V_per_m2": null}, "Pd7": {"Vzz_1e21_V_per_m2": null}, "P": {"Vzz_1e21_V_per_m2": -2.62, "asymmetry": 0.76, "Vzz_axis": "at 22° to its shortest bond (to Pd)"}}}, "structure": {"cell": {"a": 4.835, "b": 6.485, "c": 7.734, "alpha": 107.64, "beta": 91.24, "gamma": 99.26}, "sites": [["Pd", "1a", 0, 0, 0], ["Pd", "2i", 0.0765, 0.4404, 0.2958], ["Pd", "2i", 0.2191, 0.9061, 0.5634], ["Pd", "2i", 0.2256, 0.3964, 0.9334], ["Pd", "2i", 0.3202, 0.7971, 0.1952], ["Pd", "2i", 0.3661, 0.3528, 0.5839], ["Pd", "2i", 0.4548, 0.7771, 0.849], ["P", "2i", 0.1969, 0.1214, 0.3135]], "relaxed_in": "r²SCAN", "starting_structure": "a calculated one from the Alexandria database"}, "ground_state": {"method": "r²SCAN", "program": "dft", "energy_above_hull_meV_per_atom": 41, "magnetic_order": "none"}, "notes_on_the_results": {"notes": ["In 10²¹ V/m², Vzz comes out as +6.55 (asymmetry 0.18) at Pd1, +6.39 (asymmetry 0.14) at Pd2, +7.53 (asymmetry 0.30) at Pd3, +1.07 (asymmetry 0.86) at Pd4, +5.82 (asymmetry 0.31) at Pd5, +7.86 (asymmetry 0.29) at Pd6 and +6.53 (asymmetry 0.14) at Pd7. That isn't given as a value, since it's what is left of large parts that cancel, on which our codes have disagreed.", "By Löwdin's projections, P's p orbital along the axis of Vzz holds 1.12 electrons, and the two across it 1.09 each on average. These counts move charge from anions to cations, so they compare only between sites with like neighbours, and to about 0.03 electron. In our tests an imbalance of under 0.2 electron followed the gradient poorly.", "Where the asymmetry is near 1, Vzz's sign and axis say little."]}, "run_times": {"this_property": ["r²SCAN single point with electric field gradients, 2 runs (15 atoms): 67 s (420 k-points) and 1.9 min (882 k-points) on 16 vCPUs (Intel Xeon).", "r²SCAN single point (15 atoms, 420 k-points): 84 s on 16 vCPUs (Intel Xeon).", "Together these used 71 vCPU-minutes."]}}